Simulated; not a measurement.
{"formula": "NaTlSnBr6", "space_group": "P-31c", "property": "band gap", "method": {"name": "HSE06, without phonons or spin–orbit coupling, but for the values that name the coupling", "program": "dft", "known_error": "In our tests on 31 oxides and halides of Zn, Cd, Ga, In, Ge, Sn or Sb, HSE06's gap was nearly always narrower than the measured one, by 0.55 eV on average."}, "notes": ["HSE06's band edges were sought on its k-mesh, at points where the ground state's bands lie at or near their edges, and where its own levels pointed to a narrower gap. So a place that symmetry doesn't fix is usually taken from those bands, and is only rough.", "The change that spin–orbit coupling makes to the gap is from HSE06 made self-consistent with it.", "In our tests on five halides of Tl or Pb, HSE06's gap with the coupling was 0.4 to 1.0 eV narrower than the measured one.", "Coordinates of k are in the reciprocal axes of the conventional cell."], "values": {"band_gap_eV": 2.3, "gap_type": "indirect", "valence_top_at": "near k = (0.33, 0.33, 0.35)", "conduction_bottom_at": "M", "least_direct_gap_eV": 2.4, "least_direct_gap_at": "near k = (0.33, 0.33, 0.35)", "band_gap_with_spin_orbit_eV": 2.26, "least_direct_gap_with_spin_orbit_eV": 2.33}, "structure": {"cell": {"a": 7.278, "c": 13.369}, "sites": [["Na", "2c", "1/3", "2/3", 0.25], ["Tl", "2b", 0, 0, 0], ["Sn", "2d", "2/3", "1/3", 0.25], ["Br", "12i", 0.0313, 0.3837, 0.6349]], "relaxed_in": "r²SCAN+rVV10", "starting_structure": "a calculated one from the Alexandria database"}, "ground_state": {"method": "r²SCAN+rVV10", "program": "dft", "energy_above_hull_meV_per_atom": 50, "band_gap_eV": 1.79, "band_gap_with_spin_orbit_eV": 1.76, "magnetic_order": "none"}, "run_times": {"this_property": ["HSE06 single point with band energies (18 atoms, 32 k-points, bands at 1 k-point): 26 s on 32 vCPUs (Intel Xeon).", "HSE06 single point with band energies (18 atoms, 12 k-points, bands at 1 k-point): 27 s on 16 vCPUs (Intel Xeon).", "HSE06+SOC single point with band energies (18 atoms, 12 k-points, bands at 1 k-point): 1.8 min on 32 vCPUs (Intel Xeon).", "Together these used 80 vCPU-minutes."]}}